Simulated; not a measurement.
{"formula": "ZnS", "space_group": "F-43m", "property": "the optical frequencies, with the atoms that move in each", "method": {"name": "lattice dynamics at Γ, starting from the crystal as relaxed in LDA", "program": "our DFT code", "run_in": "LDA", "as_run": ["Our DFT code calculated the vibrations at Γ by perturbation theory in LDA, for the relaxed crystal."], "in_general": "The harmonic frequencies at the zone centre of the primitive cell are calculated in the ground state's own method and magnetic order, for a metal or an insulator. They leave out the longitudinal shift, anharmonicity and the rest of the zone, so they can't show that a crystal is stable. Against 15 or more crystals' measurements, r²SCAN's and HSE06's highest frequency was typically 2 or 3% off, more if soft. Our DFT code gives the force constants, or VASP the forces on displaced atoms, from which our own scripts take them. The scripts impose the crystal's symmetry and the acoustic sum rule, and find the modes."}, "notes": ["Our DFT code calculated the vibrations at Γ by perturbation theory in LDA, for the relaxed crystal."], "values": {"lowest_optical_vibration_at_Γ_in_cm⁻¹": 291, "highest_vibration_at_Γ_without_the_longitudinal_shift_in_cm⁻¹": 291}, "structure": {"cell": {"a": 5.297}, "sites": [["Zn", "4a", 0, 0, 0], ["S", "4c", 0.25, 0.25, 0.25]], "relaxed_in": "LDA", "starting_structure": "a measured one from the Crystallography Open Database"}, "notes_on_the_results": {"notes": ["Optical vibrations at Γ in cm⁻¹: 291 (×3). Its kinetic energy is 67% S and 33% Zn. In a polar crystal these are the transverse frequencies.", "Each element's frequency in cm⁻¹, if one of its atoms moved in every primitive cell, all in step, with the other atoms held, as a root mean square over sites and directions: Zn 167 and S 238. That leaves out the forces between an atom and its own copies, the nearest 3.7 Å away, so an atom that moved alone could be far faster. The root mean square of all the frequencies at Γ, with the three acoustic ones as zero, is 206 cm⁻¹."]}, "run_times": {"this_calculation": ["Our DFT code, LDA DFPT Γ-point phonons with their ground state (2 atoms, 7×7×7 k-mesh): 3 s on 4 vCPUs (Intel Xeon)."]}}